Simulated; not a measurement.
{"formula": "YBi2MnO6", "space_group": "P1", "property": "infrared spectrum", "method": {"name": "r²SCAN+U (U = 1.7 eV on Mn), from the harmonic vibrations at Γ and the Born charges, with those charges from Berry phases, and with the electronic permittivity in HSE06", "program": "dft", "known_error": "In our tests of r²SCAN on 200 measured infrared and Raman lines of 41 crystals, half of the frequencies were within 1.6% and nine in ten within 7%, soft ones worst, but no intensity was compared with a measurement; none of those tests was on a magnet."}, "notes": ["In our tests HSE06's electronic permittivity was 5% below the measured one in MnO, and 7 to 25% below PBEsol+U's in four oxides.", "By symmetry, the optical modes are 27A, seen in both Raman and infrared spectra.", "Only a few kinds of bond are examined in naming a mode's motion, so it may also stretch others.", "The lines are at their harmonic, transverse frequencies. Stability away from Γ wasn't calculated. Intensities are areas, averaged over directions and for a mole of the formula as it's written. A relative one has the largest as 100. Only the main shares of the kinetic energy are given.", "r²SCAN can greatly overstate the polar distortion of a salt of Pb or Bi, and the frequencies and the static permittivity may then be well off.", "The values leave out spin–orbit coupling.", "The remaining notes are on the crystal's structure and ground state.", "In our tests on oxides, the gap in r²SCAN with a U missed measured ones by 0.5 eV on average, and was about as often too wide as too narrow.", "r²SCAN+U can choose the wrong magnetic order, or give one to a crystal that really has none."], "caution": "Some of these results are doubtful; see the notes after them.", "values": {"infrared_active_lines": 27, "strongest_line_cm-1": 543, "its_intensity_km_per_mol": 963, "total_intensity_km_per_mol": 9715, "highest_polar_longitudinal_frequency_cm-1": 676, "lines": [{"frequency_cm-1": 61, "symmetry": "A", "relative_intensity": 29, "raman_active": true, "kinetic_energy": "Bi 71%, O 21%"}, {"frequency_cm-1": 89, "symmetry": "A", "relative_intensity": 6, "raman_active": true, "kinetic_energy": "Bi 77%"}, {"frequency_cm-1": 96, "symmetry": "A", "relative_intensity": 9, "raman_active": true, "kinetic_energy": "Bi 82%"}, {"frequency_cm-1": 121, "symmetry": "A", "relative_intensity": 19, "raman_active": true, "kinetic_energy": "Bi 50%, O 24%, Y 15%"}, {"frequency_cm-1": 138, "symmetry": "A", "relative_intensity": 29, "raman_active": true, "kinetic_energy": "Bi 42%, O 25%, Mn 18%"}, {"frequency_cm-1": 170, "symmetry": "A", "relative_intensity": 8, "raman_active": true, "kinetic_energy": "Mn 46%, Bi 24%, O 21%"}, {"frequency_cm-1": 178, "symmetry": "A", "relative_intensity": 27, "raman_active": true, "kinetic_energy": "Y 36%, O 30%, Mn 17%"}, {"frequency_cm-1": 202, "symmetry": "A", "relative_intensity": 29, "raman_active": true, "kinetic_energy": "O 61%, Y 30%"}, {"frequency_cm-1": 214, "symmetry": "A", "relative_intensity": 50, "raman_active": true, "kinetic_energy": "Y 48%, O 44%"}, {"frequency_cm-1": 228, "symmetry": "A", "relative_intensity": 63, "raman_active": true, "kinetic_energy": "O 60%, Y 31%"}, {"frequency_cm-1": 254, "symmetry": "A", "relative_intensity": 75, "raman_active": true, "kinetic_energy": "O 77%"}, {"frequency_cm-1": 259, "symmetry": "A", "relative_intensity": 33, "raman_active": true, "kinetic_energy": "O 82%"}, {"frequency_cm-1": 281, "symmetry": "A", "relative_intensity": 12, "raman_active": true, "kinetic_energy": "O 90%"}, {"frequency_cm-1": 291, "symmetry": "A", "relative_intensity": 29, "raman_active": true, "kinetic_energy": "O 76%, Mn 17%"}, {"frequency_cm-1": 311, "symmetry": "A", "relative_intensity": 55, "raman_active": true, "kinetic_energy": "O 62%, Mn 23%"}, {"frequency_cm-1": 338, "symmetry": "A", "relative_intensity": 26, "raman_active": true, "kinetic_energy": "O 81%"}, {"frequency_cm-1": 353, "symmetry": "A", "relative_intensity": 95, "raman_active": true, "kinetic_energy": "O 73%, Mn 21%"}, {"frequency_cm-1": 364, "symmetry": "A", "relative_intensity": 47, "raman_active": true, "kinetic_energy": "O 95%"}, {"frequency_cm-1": 366, "symmetry": "A", "relative_intensity": 14, "raman_active": true, "kinetic_energy": "O 89%"}, {"frequency_cm-1": 404, "symmetry": "A", "relative_intensity": 71, "raman_active": true, "kinetic_energy": "O 79%, Mn 19%"}, {"frequency_cm-1": 413, "symmetry": "A", "relative_intensity": 55, "raman_active": true, "kinetic_energy": "O 86%"}, {"frequency_cm-1": 482, "symmetry": "A", "relative_intensity": 24, "raman_active": true, "kinetic_energy": "O 94%"}, {"frequency_cm-1": 485, "symmetry": "A", "relative_intensity": 26, "raman_active": true, "kinetic_energy": "O 96%", "motion": "stretches Mn–O"}, {"frequency_cm-1": 490, "symmetry": "A", "relative_intensity": 5, "raman_active": true, "kinetic_energy": "O 94%"}, {"frequency_cm-1": 531, "symmetry": "A", "relative_intensity": 71, "raman_active": true, "kinetic_energy": "O 89%", "motion": "stretches Mn–O"}, {"frequency_cm-1": 543, "symmetry": "A", "relative_intensity": 100, "raman_active": true, "kinetic_energy": "O 90%", "motion": "stretches Mn–O"}, {"frequency_cm-1": 662, "symmetry": "A", "relative_intensity": 4, "raman_active": true, "kinetic_energy": "O 100%", "motion": "stretches Mn–O"}]}, "structure": {"cell": {"a": 5.543, "b": 5.789, "c": 6.037, "alpha": 118.32, "beta": 117.33, "gamma": 90.26}, "sites": [["Y", "1a", 0, 0, 0], ["Bi", "1a", 0.2503, 0.829, 0.549], ["Bi", "1a", 0.7973, 0.3465, 0.5756], ["Mn", "1a", 0.4947, 0.465, 0.9579], ["O", "1a", 0.1418, 0.157, 0.46], ["O", "1a", 0.1974, 0.6372, 0.9675], ["O", "1a", 0.3363, 0.1717, 0.9736], ["O", "1a", 0.6321, 0.6754, 0.8476], ["O", "1a", 0.7343, 0.2431, 0.8763], ["O", "1a", 0.8411, 0.6943, 0.4867]], "relaxed_in": "r²SCAN+U (U = 1.7 eV on Mn)", "starting_structure": "a calculated one from the Alexandria database"}, "ground_state": {"method": "r²SCAN+U", "program": "dft", "energy_above_hull_meV_per_atom": 90, "magnetic_order": "ferromagnetic", "kind_of_order_is_decided_in_this_method": false}, "notes_on_the_results": {"notes": ["The second strongest line, at 353 cm⁻¹, is 95% as strong as the strongest, so a small error could make them change places.", "The Born charges, as means over directions and each element's atoms, are 4.10 for Y, 4.11 for Bi, 3.25 for Mn and −2.59 for O. A line's dipole needn't follow from the mean Born charges, since their principal values run from 3.25 to 5.15 for Bi, from 2.43 to 3.87 for Mn and from −3.80 to −1.50 for O.", "The remaining notes are on the crystal's structure and ground state.", "The magnetic order is undecided, since the lowest states are too close to rank with confidence.", "The gap depends on the order: in r²SCAN+U and on the same k-points, another state, with opposed spins and no net moment, has a gap that is 0.08 eV wider."]}, "run_times": {"this_property": ["r²SCAN+U finite-difference Γ-point phonons with their ground state (10 atoms, 5×5×5 k-mesh, spin-polarised): 7.8 min on 16 vCPUs (Intel Xeon).", "r²SCAN+U single point with Berry-phase polarisation, 61 runs (10 atoms, 150 k-points, spin-polarised): 12 to 49 s each on 16 vCPUs (Intel Xeon), summing to 21 min.", "HSE06 single point (10 atoms, 36 k-points, spin-polarised): 86 s on 16 vCPUs (Intel Xeon).", "HSE06 DFPT permittivity and Born charges with their ground state (10 atoms, 36 k-points, further k-points of its own for the field's response, spin-polarised): 4.6 min on 16 vCPUs (Intel Xeon).", "Together these used 9.2 vCPU-hours."]}}